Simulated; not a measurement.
{"series": "OH on the dangling bonds in a stack of nitrided SiO₂ on 4H-SiC(11-20)", "what_changes": "the site", "about": "These values are gathered from the members' own records, and the series may have further members that aren't given here. A pair of members is compared in the methods that have both. The methods disagree on it if two put it in opposite orders, each by more than any stated margin, and it's otherwise too close to tell if one is within that margin. Signs are counted likewise. A percentage is null where the mean size is within the margin. Agreement between methods doesn't show that they're right.", "quantities": [{"quantity": "the binding energy against the free atoms or radicals, in eV, with the Fermi level at mid-gap in 4H-SiC", "methods_and_checks": ["Plane-wave PAW DFT, with waves that fade out about a cutoff of 510 eV and end at 561, the one k-point (¼, ¼, ¼) and 0.01 eV of Gaussian smearing. The meta-GGA r²SCAN and the screened hybrid HSE06 each relaxed all the atoms, at a fixed lattice. The learned potential PET-MAD proposed the forms. Each defect is in its lowest held charge, and a group such as OH is whole unless a note says otherwise. A layer's band edges are calculated apart, in the same functional on a k-mesh, and lined up by the potential at its inner atoms. They are the bulk material's, and lack a thin layer's confinement, though a monolayer's are those of the lone sheet. A crystal's have r²SCAN's shift from spin–orbit coupling, which nothing else has, and a glass's lie in the tails of its bands. Against 10 measured activation energies of H₂'s reaction with dangling bonds and of the H's loss, with zero-point terms, HSE06 was 0.35 eV off on average (16% of their size). That missed our marks, but beat predicting no change between like cases. The others' mean misses were: HISS 0.36 eV (17%), r²SCAN 0.39 eV (18%). At the Si and Ge of a channel, its barriers counted from H₂ in the gas were on average 0.33 eV too low (21%), and its energies to free an H atom 0.48 eV too high (18%). Some of the measured barriers count from H₂ dissolved in the oxide, which could move that first error by 0.1 eV (6%) either way. Those are all in Si, SiGe, SiC or SiO₂, and no other material's, passivant's or step's energy was checked. r²SCAN's anharmonic X–H stretches were on average 2.6% from 12 measured ones, some of them on free surfaces. That failed our check, as it did no better between like cases than predicting no change. Against 10 measured levels of dangling bonds at Si and SiC under SiO₂, HSE06 was 0.58 eV off on average (28% of the gap). That failed our check, as it did no better between like cases than predicting no change. On Si its +1/0 levels were on average 0.31 eV too low (28%), and its 0/−1 levels 0.13 eV too high (12%). On SiC those of a C adatom over a second-layer C, which may not be the measured centre, were 2.01 eV too high (62%). On the hollow site, which was tried afterwards, its +1/0 level was 0.43 eV too low (13%), and its 0/−1 level 0.92 eV too high (28%). Against 46 measured levels of main-group defects in bulk crystals, placed in the middle of such stacks' channels, HSE06 gave a value for 43, and was 0.13 eV off on average (7% of the gap). That missed our marks, but beat predicting no change between like cases. Against 24 measured levels of transition metals placed likewise, HSE06 was 0.18 eV off on average (13% of the gap). That passed our check. Against 9 measured levels in insulators, which are less surely assigned, HSE06 gave a value for 7, and was 0.54 eV off on average (8% of the insulator's calculated gap), mostly too low. That missed our marks, but beat predicting no change between like cases. Against 36 measured valence offsets at insulators, HSE06 was 0.73 eV off on average (36% of their size), mostly too low. That missed our marks, but beat predicting no change between like cases. HSE06's isotropic hyperfine couplings were a median of 22% from 9 measured ones. That missed our marks, but beat predicting no change between like cases."], "members": [{"member": "a dangling bond on Si, backed by two C and one N, at H162, 0.7 Å into the 4H-SiC from interface 1, 4H-SiC(11-20) under nitrided SiO₂", "note": "The stack was built round an H atom at this site, so a larger passivant may have less room than one that was there as the insulator grew.", "HSE06": 5.5, "HISS": 5.62, "r²SCAN": 5.63}, {"member": "a dangling bond on Si, backed by two C and one N, at H164, 0.7 Å into the 4H-SiC from interface 2, 4H-SiC(11-20) under nitrided SiO₂", "note": "The stack was built round an H atom at this site, so a larger passivant may have less room than one that was there as the insulator grew.", "HSE06": 5.37, "HISS": 5.49, "r²SCAN": 5.5}], "agreement": {"margin": 0.05, "all methods": {"on_each_member's_sign": {"agree": 2, "disagree": 0}, "on_each_pair's_order": {"agree": 1, "disagree": 0}}, "HISS against HSE06": {"on_each_member's_sign": {"agree": 2, "disagree": 0}, "on_each_pair's_order": {"agree": 1, "disagree": 0}, "mean_difference": 0.12, "mean_absolute_difference_as_percent_of_the_mean_size": 2.2, "mean_absolute_difference_in_changes_between_members_as_percent_of_their_mean_size": 0.0}, "r²SCAN against HSE06": {"on_each_member's_sign": {"agree": 2, "disagree": 0}, "on_each_pair's_order": {"agree": 1, "disagree": 0}, "mean_difference": 0.13, "mean_absolute_difference_as_percent_of_the_mean_size": 2.4, "mean_absolute_difference_in_changes_between_members_as_percent_of_their_mean_size": 0.0}}}, {"quantity": "the energy that passivation takes up, in eV, with atoms exchanged with their elements and the Fermi level at mid-gap in 4H-SiC", "methods_and_checks": ["Plane-wave PAW DFT, with waves that fade out about a cutoff of 510 eV and end at 561, the one k-point (¼, ¼, ¼) and 0.01 eV of Gaussian smearing. The meta-GGA r²SCAN and the screened hybrid HSE06 each relaxed all the atoms, at a fixed lattice. The learned potential PET-MAD proposed the forms. Each defect is in its lowest held charge, and a group such as OH is whole unless a note says otherwise. A layer's band edges are calculated apart, in the same functional on a k-mesh, and lined up by the potential at its inner atoms. They are the bulk material's, and lack a thin layer's confinement, though a monolayer's are those of the lone sheet. A crystal's have r²SCAN's shift from spin–orbit coupling, which nothing else has, and a glass's lie in the tails of its bands. Against 10 measured activation energies of H₂'s reaction with dangling bonds and of the H's loss, with zero-point terms, HSE06 was 0.35 eV off on average (16% of their size). That missed our marks, but beat predicting no change between like cases. The others' mean misses were: HISS 0.36 eV (17%), r²SCAN 0.39 eV (18%). At the Si and Ge of a channel, its barriers counted from H₂ in the gas were on average 0.33 eV too low (21%), and its energies to free an H atom 0.48 eV too high (18%). Some of the measured barriers count from H₂ dissolved in the oxide, which could move that first error by 0.1 eV (6%) either way. Those are all in Si, SiGe, SiC or SiO₂, and no other material's, passivant's or step's energy was checked. r²SCAN's anharmonic X–H stretches were on average 2.6% from 12 measured ones, some of them on free surfaces. That failed our check, as it did no better between like cases than predicting no change. Against 10 measured levels of dangling bonds at Si and SiC under SiO₂, HSE06 was 0.58 eV off on average (28% of the gap). That failed our check, as it did no better between like cases than predicting no change. On Si its +1/0 levels were on average 0.31 eV too low (28%), and its 0/−1 levels 0.13 eV too high (12%). On SiC those of a C adatom over a second-layer C, which may not be the measured centre, were 2.01 eV too high (62%). On the hollow site, which was tried afterwards, its +1/0 level was 0.43 eV too low (13%), and its 0/−1 level 0.92 eV too high (28%). Against 46 measured levels of main-group defects in bulk crystals, placed in the middle of such stacks' channels, HSE06 gave a value for 43, and was 0.13 eV off on average (7% of the gap). That missed our marks, but beat predicting no change between like cases. Against 24 measured levels of transition metals placed likewise, HSE06 was 0.18 eV off on average (13% of the gap). That passed our check. Against 9 measured levels in insulators, which are less surely assigned, HSE06 gave a value for 7, and was 0.54 eV off on average (8% of the insulator's calculated gap), mostly too low. That missed our marks, but beat predicting no change between like cases. Against 36 measured valence offsets at insulators, HSE06 was 0.73 eV off on average (36% of their size), mostly too low. That missed our marks, but beat predicting no change between like cases. HSE06's isotropic hyperfine couplings were a median of 22% from 9 measured ones. That missed our marks, but beat predicting no change between like cases."], "members": [{"member": "a dangling bond on Si, backed by two C and one N, at H162, 0.7 Å into the 4H-SiC from interface 1, 4H-SiC(11-20) under nitrided SiO₂", "note": "The stack was built round an H atom at this site, so a larger passivant may have less room than one that was there as the insulator grew.", "HSE06": -5.11, "HISS": -5.39, "r²SCAN": -5.18}, {"member": "a dangling bond on Si, backed by two C and one N, at H164, 0.7 Å into the 4H-SiC from interface 2, 4H-SiC(11-20) under nitrided SiO₂", "note": "The stack was built round an H atom at this site, so a larger passivant may have less room than one that was there as the insulator grew.", "HSE06": -4.98, "HISS": -5.27, "r²SCAN": -5.05}], "agreement": {"margin": 0.05, "all methods": {"on_each_member's_sign": {"agree": 2, "disagree": 0}, "on_each_pair's_order": {"agree": 1, "disagree": 0}}, "HISS against HSE06": {"on_each_member's_sign": {"agree": 2, "disagree": 0}, "on_each_pair's_order": {"agree": 1, "disagree": 0}, "mean_difference": -0.285, "mean_absolute_difference_as_percent_of_the_mean_size": 5.6, "mean_absolute_difference_in_changes_between_members_as_percent_of_their_mean_size": 7.7}, "r²SCAN against HSE06": {"on_each_member's_sign": {"agree": 2, "disagree": 0}, "on_each_pair's_order": {"agree": 1, "disagree": 0}, "mean_difference": -0.07, "mean_absolute_difference_as_percent_of_the_mean_size": 1.4, "mean_absolute_difference_in_changes_between_members_as_percent_of_their_mean_size": 0.0}}}]}